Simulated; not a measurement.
{"formula": "AgCrP2Se6", "space_group": "C2", "property": "magnetic ordering temperature, exchange couplings and magnons", "method": {"name": "r²SCAN+rVV10 fit to collinear orders' energies, with a classical Monte Carlo", "program": "The DFT code and UppASD 6.0.2", "known_error": "On insulators in our tests, it came within a quarter of the measured ordering temperature for 8 of 17, and was mostly too high."}, "notes": ["These values belong to the calculated collinear order, which may well not be the real one, and another order would have others.", "The couplings are from the energies of collinear orders, with the relaxed crystal held. 16 runs were made, in cells of up to 40 atoms. The k-meshes have 24 to 50 points.", "The Curie–Weiss temperature is much rougher than an ordering temperature, and can have the wrong sign where couplings compete.", "A coupling's neighbours are the number of such pairs that an atom of its first site has, on average.", "With the same couplings, quantum spins S would have mean-field and Curie–Weiss temperatures (S + 1)/S times as large as these classical ones.", "For Cr, Mn, Fe and Ni, r²SCAN's couplings are about 1.2 to 2.2 times too strong (judging by Alaei et al., arXiv:2504.15764). Classical spins order too low, which partly hides that in the temperature.", "The remaining notes are on the crystal's structure and ground state.", "Without a U, the gap in r²SCAN+rVV10 of a compound with moments on an open d shell can be several times too narrow.", "r²SCAN+rVV10 can choose the wrong magnetic order, or give one to a crystal that really has none."], "caution": "Some of these results are doubtful; see the notes after them.", "structure": {"cell": {"a": 6.32, "b": 10.955, "c": 7.023, "beta": 106.64}, "sites": [["Ag", "2a", 0, 0, 0], ["Cr", "2a", 0, 0.6656, 0], ["P", "4c", 0.0521, 0.3329, 0.1639], ["Se", "4c", 0.2192, 0.5093, 0.2534], ["Se", "4c", 0.2257, 0.6744, 0.7499], ["Se", "4c", 0.2442, 0.8143, 0.2503]], "relaxed_in": "r²SCAN+rVV10", "starting_structure": "a calculated one from the Materials Project"}, "values": {"curie_temperature_K": null, "mean_field_temperature_K": null, "curie_weiss_temperature_K": 78, "model_keeps_the_order": null, "magnon_bandwidth_meV": null, "mean_spins_with_what_they_induce_μB": {"Cr": 3.0}, "chief_couplings": [{"pair": "Cr–Cr", "distance_Å": 6.32, "neighbours": 6, "J_meV": 3.39}, {"pair": "Cr–Cr", "distance_Å": 7.02, "neighbours": 2, "J_meV": 0.36}, {"pair": "Cr–Cr", "distance_Å": 7.99, "neighbours": 2, "J_meV": -0.17}, {"pair": "Cr–Cr", "distance_Å": 8.75, "neighbours": 4, "J_meV": -0.14}]}, "ground_state": {"method": "r²SCAN+rVV10", "program": "dft", "energy_above_hull_meV_per_atom": 0, "magnetic_order": "ferromagnetic", "kind_of_order_is_decided_in_this_method": false}, "notes_on_the_results": {"notes": ["They are fitted to E = −Σ J e·e over pairs of unit vectors, so a positive J favours parallel spins. There are 5 couplings, out to 8.8 Å, which take in those of longer bonds. The fit misses the energies by 0.09 meV per spin, where those energies span 14 meV per spin.", "All of one atom's couplings add up to: Cr +20.2 meV.", "Cooled in UppASD, the model ends in another collinear order, 0.18 meV per spin below this order. That gain is 1.7% of the cooled state's energy. In that state the Cr–Cr pairs at 7.02 Å that are parallel in this order have a mean cosine of −1.00, and the Cr–Cr pairs at 8.75 Å that are parallel in this order have a mean cosine of −1.00. The gain is under twice what the fit misses its own energies by, so it doesn't show which state is really lower.", "In a classical Monte Carlo (UppASD) the cooled state orders at 44 K, against 79 K in mean field. Since that state isn't the collinear order that was calculated, neither of its temperatures is given as a value. In one direction its order has next to no stiffness, since its layers or chains are hardly coupled or since couplings cancel, and a lone layer or chain of such spins never quite orders. So the Monte Carlo's figure is only an estimate: the temperature at which the order spreads across the finite sample that was simulated, or across one of its layers. Whether and where the real crystal orders would depend on its anisotropy and on quantum fluctuations, which are left out.", "The remaining notes are on the crystal's structure and ground state.", "The magnetic order is undecided, since the lowest states are too close to rank with confidence.", "The gap depends on the order: in r²SCAN+rVV10 and on the same k-points, another state, with opposed spins and no net moment, has a gap that is 0.11 eV wider."]}, "run_times": {"this_property": ["r²SCAN+rVV10 single point, 16 runs (spin-polarised): from 22 s (20 atoms, 50 k-points) to 53 s (40 atoms, 24 k-points) on 16 vCPUs (AMD EPYC), summing to 9.9 min.", "UppASD, classical Heisenberg Monte Carlo temperature scan with the model's ground state (1 spin and 7 couplings per cell, supercells of some thousands of spins): 38 s on 16 vCPUs (Intel Xeon).", "Together these used 2.8 vCPU-hours."]}}